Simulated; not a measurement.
{"material": "amorphous B₇₅Si₁₃H₁₂ at 1.499 g/cm³", "family": "covalent amorphous films", "design": {"base": "B", "second": "H", "second_percent": 12, "third": "Si", "third_percent": 13, "fourth": null, "fourth_percent": 0, "packing": 65}, "method": "VASP, version 6.6.1. Learned potentials (NEP89, and with Si also a NEP fitted to PBEsol) cool six melts of 100 to 155 atoms at the design's density, with springs that keep H₂, N₂ and O₂ from forming, and with Si also keep O from bonding to C or H. Each melt is cooled at four rates, and PET-MAD anneals the lowest in energy of those with no crystallites or stacked layers, so a design can end amorphous only because it was cooled faster. r²SCAN+rVV10 (PAW, one k-point) relaxes each glass's atoms at 0 K, and gives its stresses under strains of 1.5%, in which the potential proposes how the ions follow. Directions in which it slides are pinned, which can raise a modulus and lower κ, and a cell over 1.6 times as stiff as the median is left out. On four cells, r²SCAN gives the spectrum of independent electrons, whose empty bands are raised by HSE06's shift, and a finite field gives ε∞ and the Born charges, for κ. Where those miss their sum rule by over 0.015 e an atom the field is run again, and one that stays over 0.1 is left out. The index is from that ε∞, with the spectrum's dispersion. A cell has no ε∞ where its r²SCAN gap at the field's one k-point is under 0.25 eV, or where ε∞ differs by over 1.4 times between axes, is over 20, or lies far above its own spectrum's sum. Each cell's numbers of atoms are rounded so that it has an even number of electrons. The random starts are fixed, so a design always gives the same cells, and designs a point or two apart often share some.", "check_against_measurements": {"summary": "Against measurements on deposited films, at their measured densities, this method's mean error, and its root-mean-square error in a change, were: Young's modulus 15% high and 31% (9 cases, and 4 with no value); index 31% high and 76% (10 cases, and 7 with no value); dielectric constant κ 4% low and 23% (13 cases, and 1 with no value). Over amorphous materials of all sorts, they were 1% high and 2% for 50 bond lengths, and 1% high and 13% for 53 coordination numbers. The index did no better than predicting no change. No formation energy or thermal conductivity was compared.", "properties": {"Young's modulus": {"bar": "missed, with an error in a change of 31%, against a bar of 22% and 143% for predicting no change", "least_change_taken_as_resolved": "37%"}, "dielectric constant κ": {"bar": "missed, with an error in a change of 23%, against a bar of 15% and 40% for predicting no change", "least_change_taken_as_resolved": "27%"}, "mean bond length": {"bar": "missed, with an error in a change of 2.7% among films, against a bar of 2% and 22% for predicting no change", "least_change_taken_as_resolved": "4%"}, "mean coordination number": {"bar": "missed, with an error in a change of 13% (15% among films), against a bar of 10% and 69% for predicting no change", "least_change_taken_as_resolved": "17%"}}, "failed": {"refractive index": "an error in a change of 76%, against a bar of 3.5% and 18% for predicting no change"}}, "no_result": "Too few cells gave a relaxed glass. At this density 5 of the 6 melts ended with a large hole, or with no network that runs through the cell in all three directions, and are left out.", "run_times": ["melt and quenches on learned NEPs in LAMMPS, and an anneal on PET-MAD-S 1.6, 6 runs (108 atoms): 5,961 to 6,153 s each on 4 vCPUs (AMD EPYC).", "r²SCAN+rVV10 relaxation in VASP (108 atoms): 1,470 s on 16 vCPUs (AMD EPYC).", "r²SCAN+rVV10 elastic constants in VASP (108 atoms): 1,156 s on 16 vCPUs (AMD EPYC)."]}